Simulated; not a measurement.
{"formula": "Ta2ZnGa2Al3", "space_group": "P-4m2", "property": "orbital make-up of the electronic states", "method": {"name": "r²SCAN, with Löwdin's projections of the states", "program": "our DFT code", "known_error": "In our tests on 61 crystals, our DFT code and VASP agreed within 0.05 eV on a centre and 1 point on a share nine times in ten, but another choice of orbitals often changes a share by 10 to 60% of itself, and typically moves a centre by 0.1 eV, or by 0.3 for an early metal's d and 0.7 for a metal's p."}, "notes": ["Our DFT code projects the states on free atoms' orbitals, made orthogonal by Löwdin's method, and our own script averages over energy, so counts and shares are approximate.", "A shell's centre is the mean energy of the middle 80% of its filled states, over all its element's atoms, and its marks are the means around their 10% and 90% points. Its count includes its share of the bonds, so a formally empty shell has one too.", "In our tests against measurement (in arXiv:1505.05245 and arXiv:2007.11150), r²SCAN put the d states of Zn and Cd 1.6 to 3.2 eV too high.", "Energies are from the Fermi level, and states are counted down to −17 eV. A shell may have gaps between its marks, so its centre is a mean and needn't be a level. Weight in a distant band can pull a mark far out, and the centre too.", "Densities of states are of both spins, and are converged to about 5%, except beside narrow peaks and in dips. Those at the Fermi level are averaged over about 0.1 eV, so beside a steep edge they take in its tail.", "The rest of the states lies in shells that aren't named, such as most elements' outer s, or in no orbital, as between the atoms. Most metals' empty p shells aren't projected on, so their neighbours' counts and shares take in part of that weight.", "These states are calculated without spin–orbit coupling, which would split Ta 5d."], "structure": {"cell": {"a": 3.784, "c": 8.624}, "sites": [["Ta", "2g", 0, 0.5, 0.2533], ["Zn", "1a", 0, 0, 0], ["Ga", "1b", 0.5, 0.5, 0], ["Ga", "1c", 0.5, 0.5, 0.5], ["Al", "1d", 0, 0, 0.5], ["Al", "2g", 0, 0.5, 0.7629]], "relaxed_in": "r²SCAN", "starting_structure": "a calculated one, made by putting other elements into a structure from the Materials Project or the Crystallography Open Database and relaxing it with the learned potential PET-OMat"}, "values": {"filled_shells": {"Ta 5d": {"electrons_per_atom": 4.5, "centre_eV": -2.28, "lower_mark_eV": -5.8, "upper_mark_eV": -0.5}, "Zn 3d": {"electrons_per_atom": 9.9, "centre_eV": -7.59, "lower_mark_eV": -7.9, "upper_mark_eV": -7.0}, "Ga 4s": {"electrons_per_atom": 1.0, "centre_eV": -7.15, "lower_mark_eV": -10.2, "upper_mark_eV": -3.1}, "Ga 4p": {"electrons_per_atom": 2.5, "centre_eV": -3.74, "lower_mark_eV": -8.1, "upper_mark_eV": -1.0}, "Al 3p": {"electrons_per_atom": 2.1, "centre_eV": -4.2, "lower_mark_eV": -8.8, "upper_mark_eV": -1.4}}, "states_at_the_fermi_level_per_eV_per_atom": 0.23, "mean_states_per_eV_per_atom_in_ranges_from_the_fermi_level": {"−1.5 to 0 eV": 0.45, "−0.3 to 0 eV": 0.26, "0 to 0.3 eV": 0.24, "0 to 1.5 eV": 0.24}, "shares_at_the_fermi_level_percent": {"Ta 5d": 74, "Ga 4p": 11, "Al 3p": 8, "Zn 3d": 1, "Ga 4s": 1, "the rest": 5}, "states_at_the_fermi_level_per_eV_per_atom_of_its_element": {"Ta 5d": 0.68, "Zn 3d": 0.013, "Ga 4s": 0.005, "Ga 4p": 0.1, "Al 3p": 0.049}}, "ground_state": {"method": "r²SCAN", "program": "our DFT code", "energy_above_hull_meV_per_atom": 58, "magnetic_order": "none"}, "notes_on_the_results": {"notes": ["Within 1.5 eV of the Fermi level the density of states, per eV and atom and averaged over about 0.1 eV, is highest (0.66) at −1.05 eV. Within 1.5 eV of the Fermi level it is lowest (0.088) at +0.80 eV."]}, "run_times": {"this_property": ["Our DFT code, r²SCAN single point with density of states (8 atoms, 324 k-points, 2,312-point k-mesh for the density of states): 1.7 min on 4 vCPUs (Intel Xeon)."]}}